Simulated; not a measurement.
{"formula": "CsAtF2", "space_group": "R-3m", "property": "relaxed structure and formation energy", "method": {"name": "r²SCAN", "program": "our DFT code", "known_error": "On oxides and halides in our tests, it missed measured formation enthalpies by 0.07 eV per atom and volumes by 1% on average."}, "notes": ["A learned potential took the relaxation's first steps, and DFT finished it. No distortion of lower symmetry was looked for, except any that an order of spins or orbitals brings, so the crystal may be unstable against one.", "The values with spin–orbit coupling rest on a further run, with no atom moved. All the others leave it out. In our tests on six compounds, our DFT code and VASP differed by 0.01 eV per atom on average in the coupling's effect on the formation energy.", "The hull is built from a list of measured and predicted phases of these elements, in the same method. Most of those were relaxed by a learned potential and then loosely by DFT, which in a few left the potential's cell as it was.", "The formation energy is relative to bcc Cs, solid At₂ (a calculated form, as the solid has never been made) and F₂ molecules.", "Our list of phases has no other structure of this formula, so none was compared.", "Nearly all the compounds of At from which the hull is built are copies of like elements' compounds, so a missing competing phase is likelier than usual.", "Spin–orbit coupling, left out unless a result names it, is strong in At. In our r²SCAN tests it raised four astatides' formation energies by 0.2 eV per At atom, lowered KAtF₄'s by as much, and narrowed the astatides' gaps by up to 0.9 eV.", "Astatine has no stable isotope, so this crystal is radioactive.", "The gap of a halide in r²SCAN is typically 25 to 35% too narrow, by our tests.", "With spin–orbit coupling a gap in r²SCAN is usually too narrow, so it needn't be nearer the real one than the gap without."], "caution": "Some of these results are doubtful; see the notes after them.", "structure": {"cell": {"a": 4.901, "c": 19.593}, "sites": [["Cs", "3a", 0, 0, 0], ["At", "3b", 0, 0, 0.5], ["F", "6c", 0, 0, 0.3882]], "relaxed_in": "r²SCAN", "before_relaxation": {"source": "a guess, made by putting other elements into another crystal's structure, with its cell estimated from like compounds, by learned potentials and a fit to DFT's volumes", "space_group": "R-3m", "cell": {"a": 4.871, "c": 19.773}, "sites": [["Cs", "3a", 0, 0, 0], ["At", "3b", 0, 0, 0.5], ["F", "6c", 0, 0, 0.3896]]}}, "values": {"formation_energy_eV_per_atom": -2.041, "energy_above_hull_meV_per_atom": 4, "band_gap_eV": 2.41, "gap_is_direct": false, "least_direct_gap_eV": 2.45, "density_g_per_cm3": 4.66, "volume_Å3_per_atom": 33.96, "magnetic_order": "none", "formation_energy_with_spin_orbit_eV_per_atom": -2.066, "band_gap_with_spin_orbit_eV": 1.84, "least_direct_gap_with_spin_orbit_eV": 1.86, "dimensions_of_bonding": 3, "is_polar": false, "nearest_neighbours_Å": {"At–F": 2.19, "Cs–F": 3.03}, "neighbours": {"Cs": "6 F at 3.03 Å", "At": "2 F at 2.19 Å (180° apart)", "F": "1 At at 2.19 Å and 3 Cs at 3.03 Å"}, "lowest_mixture_of_other_formulas": [{"formula": "CsAtF6", "space_group": "R-3", "share_of_atoms": 0.5, "formation_energy_eV_per_atom": -2.235, "structure_is_by_analogy": true}, {"formula": "CsAt3", "space_group": "Pnma", "share_of_atoms": 0.25, "formation_energy_eV_per_atom": -0.854, "structure_is_by_analogy": true}, {"formula": "CsF", "space_group": "Fm-3m", "share_of_atoms": 0.25, "formation_energy_eV_per_atom": -2.856, "structure_is_from": "the Materials Project"}], "energy_above_that_mixture_meV_per_atom": 4}, "notes_on_the_results": {"notes": ["In a separate calculation of its elastic constants at 0 K, a strain lowered the structure's energy, so it came out mechanically unstable. These values are for it undistorted.", "The relaxed crystal is itself among the listed phases, one built by analogy with a form of CsIF₂.", "No moments survive from a start with parallel spins.", "The band gap is indirect, from Γ to the zone-boundary point k = (0, 0, 1.5). The least direct gap lies at the zone-boundary point k = (0, 0, 1.5). Here k is in the reciprocal axes of the conventional cell."]}, "run_times": {"relaxation_and_ground_state": ["The learned potential PET-MAD, first guess at the structure, which DFT may not use (4 atoms): 10 s on 4 vCPUs (AMD EPYC).", "Our DFT code, r²SCAN single point, 3 runs (4 atoms): from 3 s (49 k-points) to 11 s (108 k-points, spin-polarised) on 4 vCPUs (AMD EPYC), summing to 20 s.", "Our DFT code, r²SCAN relaxation (4 atoms, 108 k-points, 7 steps): 20 s on 4 vCPUs (AMD EPYC).", "Our DFT code, r²SCAN single point with band energies, 3 runs (4 atoms, 108 k-points): from 4 s (bands at 14 k-points) to 7 s (bands at 68 k-points) on 4 vCPUs (AMD EPYC), summing to 16 s.", "Our DFT code, r²SCAN+SOC single point with band energies (4 atoms, 49 k-points, bands at 10 k-points): 12 s on 4 vCPUs (AMD EPYC).", "Our DFT code, r²SCAN+SOC single point with band energies (4 atoms, 49 k-points, with a search for the band edges over many further k-points): 14 s on 16 vCPUs (AMD EPYC).", "Together these used 8.9 vCPU-minutes."]}}